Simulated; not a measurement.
{"series": "The residual resistivity of RhAl (CsCl type) with Al on sites of Rh", "what_changes": "their number", "about": "These values are gathered from the members' own records, and the series may have further members that aren't given here. A pair of members is compared in the methods that have both. The methods disagree on it if two put it in opposite orders, each by more than any stated margin, and it's otherwise too close to tell if one is within that margin. Signs are counted likewise. A percentage is null where the mean size is within the margin. Agreement between methods doesn't show that they're right.", "quantities": [{"quantity": "the residual resistivity, in µΩ·cm", "methods_and_checks": ["The Kubo–Greenwood formula on plane-wave DFT in VASP, with our own extrapolation from an added scattering rate η to none, in three random supercells of about 200 sites, with their atoms at rest after relaxations by a learned potential and then PBEsol. The cells' scatter leaves a value unsure by several per cent or more, in all the methods alike, so close members' order is unsure. We didn't calculate whether a crystal would hold so much disorder. We compared about 680 of our results with about 3 defects for each 100 sites, in PBEsol, with the dilute limit by another method and program, which they needn't match exactly. In hosts with ample carriers, about 530 defects with no spin gave a median of 0.99 times that limit, with four fifths between 0.78 and 1.22 times, and all between 0.3 and 2.5. Another 70 weak scatterers, whose limit is under 5 µΩ·cm, gave 0.8 to 2.3 times, and 34 that were run with spin 0.2 to 1.9. In semimetals and other hosts with few carriers, 46 gave 0.1 to 3.3 times. That leaves out the cases that we call unresolved and ten whose guests lay in another place, and no larger amount was compared. The functionals share these errors, so their spread is no bound on them. This method narrowly passed its lab check on crystals. r²SCAN (or PBEsol, for three with moments) was off by a factor of 1.32 on average, where our limit for passing is 1.35, against the measured residual resistivities of 21 crystals with 2 to 26% of vacancies or solutes. It gave 0.6 to 1.3 times the measured value, but 3.5 times for one nitride whose perfect crystal is unstable. It put in the right order all ten pairs that differ only in amount, and whose measured values differ by over 20%. None had interstitials or exchanged atoms, and none was of NiAl, TiN, Ru, Mo, Rh or Ir."], "members": [{"member": "2.8 for each 100 of all its sites, which is 6% of its Rh sites", "note": "In r²SCAN the cells differ so much that the value is over 15% unsure.", "r²SCAN": 51.6, "PBEsol": 50.1, "LDA": 49.2}, {"member": "6.1 for each 100 of all its sites, which is 12% of its Rh sites", "r²SCAN": 95.9, "PBEsol": 95.6, "LDA": 95.0}, {"member": "11.8 for each 100 of all its sites, which is 24% of its Rh sites", "note": "A cell changed its shape by 4%, which a film's surroundings might not allow.", "r²SCAN": 98.9, "PBEsol": 95.8, "LDA": 94.8}], "agreement": {"margin": 2.0, "all methods": {"on_each_member's_sign": {"agree": 3, "disagree": 0}, "on_each_pair's_order": {"agree": 2, "disagree": 0, "too_close_to_tell": 1}}, "PBEsol against r²SCAN": {"on_each_member's_sign": {"agree": 3, "disagree": 0}, "on_each_pair's_order": {"agree": 2, "disagree": 0, "too_close_to_tell": 1}, "mean_difference": -1.63, "mean_absolute_difference_as_percent_of_the_mean_size": 2.0, "mean_absolute_difference_in_changes_between_members_as_percent_of_their_mean_size": 5.9}, "LDA against r²SCAN": {"on_each_member's_sign": {"agree": 3, "disagree": 0}, "on_each_pair's_order": {"agree": 2, "disagree": 0, "too_close_to_tell": 1}, "mean_difference": -2.47, "mean_absolute_difference_as_percent_of_the_mean_size": 3.0, "mean_absolute_difference_in_changes_between_members_as_percent_of_their_mean_size": 6.8}}}]}